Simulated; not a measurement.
{"property": "binding of a point defect to a dislocation", "host": "GaSb", "host_structure": "zinc-blende", "dislocation": "30° Shockley partial", "burgers_vector": "1/6⟨112⟩, 2.50 Å long", "line": "⟨110⟩", "glide_plane": "{111}", "core": "Sb core", "form": "glide set, with its core atoms paired along the line", "defect": "Al in place of Ga", "series": ["Substitutes for Ga, and its vacancy, at the 30° Shockley partial (Sb core) in GaSb, by defect", "Al in place of Ga at the dislocations of GaSb, by dislocation"], "definition": "The defect's energy in the perfect crystal less that at its best place found at the core, each over the same cell without it, so that a positive value means attraction. The defect is defined by the atoms added and removed, and may take any shape. The main value has the Fermi level at the middle of each method's own gap, and on each side the charge that HSE06 makes stable there, among those found. The cores' own bands keep their filling.", "cell": "A periodic cell of 576 atoms, 17.3 Å long along the line, has two straight dislocations of opposite sign, joined by a ribbon of intrinsic stacking fault. Each lies 21 Å from the nearest other, and the cell was strained to cancel its mean stress, except along the line. The two cores are chemically unlike, and can carry opposite charges, which shifts each one's electrostatic potential. One dislocation takes the defect.", "method": "Plane-wave PAW DFT in our DFT code, at 0 K, with no vibrations or spin–orbit coupling. Every run has a cutoff of 330 eV (the middle of its fade, and below the program's default for many elements), with our DFT code's larger frozen core for Sb, and Gaussian smearing of 0.01 eV. r²SCAN relaxed the structures, at its own lattice. The values in HSE06 and a dielectric-dependent r²SCAN hybrid (6.4% exact exchange, which is 1/ε∞ in r²SCAN) are single points on those. Each supercell's energy follows our DFT code's search for lower electronic states, magnetic ones included. The reference is a perfect supercell of 576 atoms with the same length along the line. Forces are under 0.02 eV/Å, at the k-point (¼, ¼, ¼). Charged cells have Kumagai and Oba's correction, with r²SCAN's static permittivity (a mean of 16.8), and the two cells are aligned by the potential at the atoms farthest from the cores. A charge counts only where our own test finds its carriers bound to the defect, and not spread through the cell or along a core. A carrier that only a hybrid's own relaxation would trap is missed.", "search": "At the core the learned potential PET-MAD made 68 relaxations, from unlike sites and from random leaps. At each charge of the main search another learned potential relaxed 48 starts. DFT relaxed 18 structures: the lowest of those and some sites picked for their strain or bonding, and at other charges its own lowest and some with a bond opened. The perfect crystal was searched likewise, with 3 in DFT.", "known_errors": "This kind of calculation missed its small check against measurements. In Si, r²SCAN binds neutral O 44% and neutral B 90% more strongly than measured, and neutral Au 53% more weakly, though measurements average over sites. A weaker check of sites, mostly against images of nitride alloys, passed with 9 of 10: in eight cases in GaN, AlN and diamond (four from one experiment) r²SCAN puts the solute on the observed side of the core, as its size alone would, and in GaN it picks the dislocation that gathers more Al, but not the one that gathers more Mg. Binding energies in other hosts, and the charge levels, are unchecked. In 15 repeats, a cell with 1.8 times the atoms changed r²SCAN's binding by 0.025 eV (3%) on average, and by up to 0.08 eV (20%) for a charged dopant in GaAs. In 5, a longer line changed it by 0.016 eV (1%) on average. In 29 random cases, two searches from different seeds, one twice as wide and neither with exchanges of atoms, gave main values within 0.05 eV in 25. For a vacancy and an interstitial in SiC they differed by 0.6 and 0.7 eV (19 and 66%). In 6 cases the energy at some charge differed by over 0.1 eV, so the other charges and the levels are less sure. On 67 bindings in 14 semiconductors, r²SCAN in VASP differed by 0.024 eV (2%) on average, and at most by 0.18 eV (43%), for Cu in InP. That leaves out five in which VASP ended in another spin state, and those in which it gave no value. In 58 tests of r²SCAN, PBEsol and RPBE on small cells, these settings gave forces within 0.5% of those at 600 eV with the default cores.", "doubts": ["Some of these results are doubtful; see the notes after them."], "charge": {"at_the_core": 0, "in_the_perfect_crystal": 0}, "binding_energy_eV": {"r²SCAN": 0.03, "HSE06": 0.02, "dielectric-dependent r²SCAN hybrid": 0.03}, "agreement": "At least one is within 0.03 eV of zero, so the sign is unsure. They span 0.01 eV, or 37% of their mean size.", "by_charge": {"+2": {"r²SCAN at the core": "leaves holes in a band", "r²SCAN in the perfect crystal": "leaves holes in a band"}, "0": {"r²SCAN at the core": "4 Sb at 2.65–2.76 Å, 0.0 μB", "r²SCAN in the perfect crystal": "4 Sb at 2.67 Å, 0.0 μB", "binding_eV": {"r²SCAN": 0.03, "HSE06": 0.02}}, "−2": {"r²SCAN at the core": "4 Sb at 2.64–2.76 Å, 0.0 μB, but not stable while the clean core is neutral, so the core itself may hold these carriers", "r²SCAN in the perfect crystal": "leaves electrons in a band"}}, "charge_levels": {"about": "Transitions between the charges that count, in eV above the perfect crystal's valence edge, so with no shallow, hydrogen-like ones. HSE06 has only the charges that r²SCAN makes stable, or nearly so, in or near its gap, at the core or in the crystal. The core's are given only within the window in which the clean core stays neutral, as judged by the clean array's bands and by opening a bond to trap two carriers.", "r²SCAN": {"crystal's_gap": 0.42, "in_the_perfect_crystal": "none found", "window": [0.09, 0.36], "at_the_core": "none found", "binding_eV_with_the_Fermi_level_at_the_window's_ends": [0.03, 0.03]}, "HSE06": {"crystal's_gap": 0.78, "in_the_perfect_crystal": "none found", "window": [0.1, 0.65], "at_the_core": "none found", "binding_eV_with_the_Fermi_level_at_the_window's_ends": [0.02, 0.04]}}, "by_place": {"about": "r²SCAN's binding at each unlike place that it relaxed, with the charge 0 there and in the perfect crystal. It leaves out 1 where the defect didn't hold that charge or the other dislocation changed, which may be lower.", "columns": ["x from the core's middle (Å)", "y", "the clean site's volume (% over the crystal's)", "nearest atoms", "binding (eV)"], "rows": [[0.5, 3.4, 5.6, "4 Sb at 2.65–2.76 Å", 0.03], [-2.4, -0.1, 7.0, "4 Sb at 2.69–2.72 Å", 0.03], [0.5, 3.4, 4.0, "4 Sb at 2.64–2.76 Å", 0.03], [2.1, -0.1, 7.4, "4 Sb at 2.69–2.72 Å", 0.02], [-8.9, -10.7, 0.1, "4 Sb at 2.67 Å", 0.0, "between the dislocations"], [2.2, -0.1, -0.8, "4 Sb at 2.64–2.69 Å", -0.01], [1.1, -7.3, -2.6, "4 Sb at 2.62–2.66 Å", -0.02]]}, "structures_in_r²SCAN": {"about": "Of the main states. Atoms are given in Å from the guest, with z along the line, and at the core y normal to {111}. The crystal's nearest neighbours are 2.66 Å apart. A Löwdin charge depends on its basis, and suits only a comparison of the two places.", "clean_core": {"period_ang": 8.67, "in_8.67_ang_of_line": {"rings_of_3_4_5_or_7_atoms": {"5": 3}, "atoms_without_their_four_usual_neighbours": {"Sb bonded to 3 Ga and 1 Sb": 2}}, "shortest_and_longest_bonds_ang": {"Ga–Sb": [2.61, 2.76], "Sb–Sb": [2.93, 2.93]}, "least_and_greatest_bond_angle_deg": [92, 123]}, "at_the_core": {"ang_from_the_core's_middle": 3.4, "side": "away from the extra half-plane (stretched)", "clean_site's_Voronoi_volume_percent_over_the_crystal's": 5.6, "clean_site's_neighbours": {"Sb": 4}, "electron's_potential_energy_at_the_clean_site_over_the_far_atoms'_eV": -0.2, "nearest_atoms": "4 Sb at 2.65–2.76 Å", "ang_off_its_site": 0.02, "host_atoms_that_moved_over_0.3_bonds": 0, "Lowdin_charge_e": 0.07, "moment_added_to_the_cell_muB": 0.0, "atoms": ["Al 0.00 0.00 0.00", "Sb 1.37 -0.83 -2.11", "Sb 0.00 2.70 -0.04", "Sb -2.57 -0.81 -0.41", "Sb 1.34 -0.86 2.26", "Ga 1.74 -3.44 -1.68", "Ga -3.86 0.10 1.75", "Ga -0.02 0.02 -4.34", "Ga -0.02 0.02 4.34", "Ga 3.87 0.10 -1.99", "Ga -1.27 3.63 2.09", "Ga 2.52 3.63 0.07", "Ga -1.28 3.63 -2.24", "Ga 3.86 0.08 2.36", "Ga -2.89 -3.43 -0.94", "Ga -3.88 0.11 -2.57", "Ga 1.58 -3.46 2.83"]}, "in_the_perfect_crystal": {"nearest_atoms": "4 Sb at 2.67 Å", "ang_off_its_site": 0.0, "host_atoms_that_moved_over_0.3_bonds": 0, "Lowdin_charge_e": 0.05, "moment_added_to_the_cell_muB": 0.0, "relaxation_volume_from_the_cell's_pressure_ang3": 1.4, "atoms": ["Al 0.00 0.00 0.00", "Sb 0.00 2.67 0.00", "Sb 1.26 -0.89 2.18", "Sb 1.26 -0.89 -2.18", "Sb -2.52 -0.89 0.00", "Ga 3.76 0.00 -2.17", "Ga 0.00 0.00 4.34", "Ga -1.25 3.55 -2.17", "Ga 0.00 0.00 -4.34", "Ga -2.51 -3.55 0.00", "Ga -3.76 0.00 -2.17", "Ga 1.25 -3.55 -2.17", "Ga 2.51 3.55 0.00", "Ga 3.76 0.00 2.17", "Ga 1.25 -3.55 2.17", "Ga -3.76 0.00 2.17", "Ga -1.25 3.55 2.17"]}}, "notes_on_the_results": {"doubts": ["Our DFT code warned of gap_may_close in HSE06 and the dielectric-dependent r²SCAN hybrid."]}, "run_times": ["r²SCAN relaxation of the host alone in the dipole's cell, with a search for lower electronic states, in our DFT code (576 atoms): 65 s on one H100.", "a search of a defect's sites and shapes, with the learned potential PET-MAD, 2 runs (576 atoms): 195 to 209 s each on 16 vCPUs (AMD EPYC).", "r²SCAN relaxation of the defect in the dipole's cell, with a search for lower electronic states, in our DFT code, 18 runs (576 atoms): 57 to 78 s each on one H100.", "relaxations with a learned potential, and not DFT, 6 runs (576 atoms): 3 to 10 s each on one shared H100.", "r²SCAN relaxation of the host after the guest has left, in the dipole's cell, with a search for lower electronic states, in our DFT code, 2 runs (576 atoms): 61 to 72 s each on one H100.", "HSE06 single point of the defect in the dipole's cell, with a search for lower electronic states, in our DFT code, 2 runs (576 atoms): 143 to 148 s each on one H100.", "HSE06 single point of the host alone in the dipole's cell, with a search for lower electronic states, in our DFT code (576 atoms): 136 s on one H100.", "r²SCAN relaxation of carriers that the clean core traps, in the dipole's cell, with a search for lower electronic states, in our DFT code, 2 runs (576 atoms): 65 to 72 s each on one H100.", "HSE06 single point of carriers that the clean core traps, in the dipole's cell, with a search for lower electronic states, in our DFT code (576 atoms): 144 s on one H100.", "dielectric-dependent r²SCAN hybrid single point of the defect in the dipole's cell, with a search for lower electronic states, in our DFT code (576 atoms): 178 s on one H100.", "dielectric-dependent r²SCAN hybrid single point of the host alone in the dipole's cell, with a search for lower electronic states, in our DFT code (576 atoms): 178 s on one H100.", "r²SCAN relaxation of the host alone in the perfect supercell, with a search for lower electronic states, in our DFT code (576 atoms): 57 s on one H100.", "r²SCAN relaxation of the defect in the perfect supercell, with a search for lower electronic states, in our DFT code, 3 runs (576 atoms): 61 to 69 s each on one H100.", "HSE06 single point of the defect in the perfect supercell, with a search for lower electronic states, in our DFT code (576 atoms): 141 s on one H100.", "HSE06 single point of the host alone in the perfect supercell, with a search for lower electronic states, in our DFT code (576 atoms): 136 s on one H100.", "dielectric-dependent r²SCAN hybrid single point of the defect in the perfect supercell, with a search for lower electronic states, in our DFT code (576 atoms): 189 s on one H100.", "dielectric-dependent r²SCAN hybrid single point of the host alone in the perfect supercell, with a search for lower electronic states, in our DFT code (576 atoms): 161 s on one H100."]}